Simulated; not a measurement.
{"formula": "CsErCdTe3", "space_group": "Cmcm", "property": "point defect", "of": {"defect": "Ba on Cs's site"}, "method": {"name": "r²SCAN+rVV10 supercell at one k-point, searched from several starting structures in PBEsol, corrected for its size, and set against HSE06's band edges", "program": "VASP 6.6.1, with our DFT code for the band edges and the permittivity, and pydefect 0.10.1 for the correction"}, "notes": ["Charges from +1 to −1 were calculated, in a supercell of 48 atoms whose images lie 10.7 Å apart. There, at one mean-value k-point, away from Γ, VASP relaxed eleven defect structures with PBEsol, and then, with r²SCAN+rVV10, the best at each charge that the defect held. A relaxation stops, often at its first step in the second functional, once it is predicted to gain under 4 meV more in the first or 8 meV in the second, and that gain is counted. One that runs out of steps may have up to 50 meV left. The size correction (after Kumagai and Oba) uses a static permittivity of 7.3 to 14.3 by axis.", "This Ba has its usual valence at a charge of +1, so at −1 the last electrons may be trapped on the host's atoms beside it. Only the nearest neighbours are listed, so longer bonds may be left out.", "The remaining notes are on the crystal's structure and ground state.", "Er is calculated as trivalent, with its 4f electrons held in the core, so their moment and levels are left out. Its PAW file is pslibrary's, regenerated with an added f projector that was set by agreement with VASP.", "The gap in r²SCAN+rVV10 is typically 20 to 30% too narrow, by our tests.", "With spin–orbit coupling a gap in r²SCAN+rVV10 is usually too narrow, so it needn't be nearer the real one than the gap without.", "The ground state's values with spin–orbit coupling are our DFT code's without it, plus the changes that VASP finds in r²SCAN, since our DFT code can't add it with our PAW files that hold 4f electrons in the core."], "caution": "The crystal's structure or ground state is in some doubt; see the notes after the results.", "structure": {"cell": {"a": 4.465, "b": 16.732, "c": 11.707}, "sites": [["Cs", "4c", 0, 0.2511, 0.25], ["Er", "4a", 0, 0, 0], ["Cd", "4c", 0, 0.5416, 0.25], ["Te", "4c", 0, 0.9362, 0.25], ["Te", "8f", 0, 0.3762, 0.5435]], "relaxed_in": "r²SCAN+rVV10", "starting_structure": "a measured one from the Crystallography Open Database"}, "values": {"host_band_gap_eV": 2.2, "stable_charges": [1, -1], "transition_levels": [{"charges": "+1/-1", "above_valence_band_eV": 1.9, "below_conduction_band_eV": 0.29}], "formation_energy_with_fermi_level_at_valence_band_top_eV": {"+1": -0.38, "0": 1.68, "-1": 3.42}, "formation_energy_with_fermi_level_in_mid_gap_eV": 0.72, "growth_for_these_energies": {"favours_the_defect": "most", "chemical_potentials_from_elements_at_0_K_eV": {"Ba": -3.21, "Cs": -1.92}, "in_equilibrium_with": ["elemental Cd", "solid CdTe from the Materials Project", "solid Ba₂CdTe₃ from the Materials Project", "solid BaEr₂Te₄ from the Materials Project"]}, "capture_of_a_carrier": {"charge_before": -1, "captures": "hole", "zero_phonon_line_eV": 1.74, "relaxation_energy_eV": 0.65, "mean_phonon_energy_meV": 12, "huang_rhys_factor": 54.9, "classical_barrier_to_nonradiative_capture_eV": 0.46, "emission_peak_if_radiative_eV": 1.09, "emission_width_at_300_K_eV": 0.44}}, "ground_state": {"method": "r²SCAN+rVV10", "program": "our DFT code", "energy_above_hull_meV_per_atom": 0, "magnetic_order_without_4f_moments": "none"}, "notes_on_the_results": {"notes": ["Aligned by the mean electrostatic potential, HSE06's valence-band top lies 0.21 eV below r²SCAN+rVV10's, and its conduction-band bottom 0.15 eV above r²SCAN+rVV10's, whose gap is 1.84 eV with the supercell's settings. These values leave out spin–orbit coupling, which narrows the ground state's gap by 0.26 eV. The 4f electrons of Er are held in the core, so any band edge, level or trapping that they would bring is left out. Unless it is said below, a deep level stays put while those edges move, so its depth changes by that edge's shift.", "The level (+1/−1) takes more than one electron at once (negative U), and there the charge 0 lies 0.16 eV higher.", "At a charge of +1, it has 8 Te at 3.73 to 4.06 Å, 2 Cd at 4.05 to 4.15 Å and 2 Cs at 4.57 to 4.61 Å, where Cs had 8 Te at 3.82 to 4.02 Å, 2 Cd at 4.16 Å and 2 Cs at 4.46 Å. At a charge of −1, it has 6 Te at 3.44 to 4.06 Å, 2 Cd at 3.87 to 3.94 Å and 1 Cs at 4.50 Å, where Cs had 8 Te at 3.82 to 4.02 Å, 2 Cd at 4.16 Å and 2 Cs at 4.46 Å (of which 1 Cs is now 4.75 Å away and 2 Te are now 4.24 to 4.29 Å away), and lies 0.5 Å off the site, and one Te atom has moved 0.8 Å towards the defect's site.", "At a charge of −1 the defect can capture a hole from the valence-band top, which frees 1.74 eV. The atoms then move, by 8.2 amu^½ Å in mass-weighted distance, and give 0.65 eV to phonons, so the emission peaks at 1.09 eV. Of that relaxation, 0.11 eV is the correction for the cell's size, mostly for the ions' polarisation beyond it. The motion and its forces are only those within the cell. By the forces that set off that motion, the phonons' mean energy is 12 meV, and so the Huang–Rhys factor is 55. That makes the band 0.21 eV wide at half its height in the cold, and 0.44 eV at 300 K. The two states' parabolas cross 0.46 eV up, which is the classical barrier to capture without light. Any error in HSE06's gap passes into these energies. This capture is at the level (0/−1), 1.74 eV above the valence-band top and 0.45 eV below the conduction-band bottom. That isn't among the levels above, since the state at a charge of 0 misses being stable by 0.16 eV where it comes nearest. In that state, with one unpaired electron and 76% of the atoms' spin on one Cd, two Er and two Te, it has 8 Te at 3.55 to 4.15 Å, 2 Cd at 3.98 to 4.13 Å and 2 Cs at 4.53 to 4.65 Å, where Cs had 8 Te at 3.82 to 4.02 Å, 2 Cd at 4.16 Å and 2 Cs at 4.46 Å, and lies 0.3 Å off the site. Stiff modes rule the phonons' mean energy, so the Huang–Rhys factor is a lower bound. In our tests in GaN, this method's emission peaks were 0.15 to 0.9 eV too low.", "At a charge of −1 the extra electrons spread widely from each of the search's usual starting structures that settled in PBEsol, whose conduction band lies too low. So four distorted starting structures were relaxed again at a k-point where that band lies 0.38 eV higher. The lowest structure that kept those electrons localised was relaxed in r²SCAN+rVV10 at the usual k-point, and kept them there too.", "With the Fermi level less than 0.38 eV above the valence-band top its energy is below zero, so it would form until it had pushed the Fermi level back.", "The remaining notes are on the crystal's structure and ground state.", "The ground state's band edges weren't searched for again with spin–orbit coupling, so its gap with that may be too wide."], "on_the_method": {"known_error": "Twenty donors' levels were 0.15 eV from measured ones on average, but the seven deeper than 0.1 eV were 0.4 off and the worst 1.4; formation energies were 0.5 eV off for Schottky and Frenkel pairs, nearly all in halides, and a like calculation of neutral oxygen vacancies was 0.8 eV off."}}, "run_times": {"this_property": ["Our DFT code, r²SCAN single point, 2 runs (12 atoms): 7 s (24 k-points) and 13 s (120 k-points) on 4 vCPUs (AMD EPYC).", "Our DFT code, r²SCAN single point with band energies (12 atoms, 24 k-points, bands at 48 k-points): 9 s on 16 vCPUs (AMD EPYC).", "Our DFT code, r²SCAN single point with band energies, 2 runs (12 atoms): 7 s (24 k-points, bands at 8 k-points) and 11 s (81 k-points, bands at 4 k-points) on 4 vCPUs (AMD EPYC).", "Our DFT code, HSE06 single point with band energies (12 atoms, 24 k-points, bands at 1 k-point): 2.1 min on 16 vCPUs (Intel Xeon).", "Our DFT code, r²SCAN DFPT Γ-point phonons, permittivity and Born charges with their ground state (12 atoms, 48 k-points, 256-point k-mesh for the field's response in a reduced basis): 13 min on 16 vCPUs (Intel Xeon).", "pydefect, finite-size charge corrections, 12 runs: 2 to 3 s each on 4 vCPUs, summing to 33 s.", "Its runs, timed or not, include those on the perfect crystal, and any on an element, but not those behind its hull of competing phases."]}}